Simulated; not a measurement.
{"defect": "a dangling bond on Ge, backed by two Ge and one O", "passivant": "Cl", "place": "0.8 Å into the Ge from interface 1, Ge(001) under GeO₂", "stack": "GeO₂ on Ge(001)", "series": ["one dangling bond's passivants (at H99, a dangling bond on Ge, backed by two Ge and one O) in a stack of GeO₂ on Ge(001), by the passivant", "Cl on the dangling bonds in a stack of GeO₂ on Ge(001)"], "model": "The clean cell has 193 atoms and is 11.4 × 11.4 Å in the plane. It repeats 18 Å of Ge and 11 Å of amorphous GeO₂, with no vacuum. In the plane the Ge has r²SCAN's lattice constant (a = 5.677 Å). The film is one small, fully bonded network of about 3.6 g/cm³, which stands in for the glass. The channel's atoms with one, two and three bonds to O number 4, 4 and 0 at interface 1, and 1, 4 and 3 at interface 2. The cell is one of 48 networks that were annealed by switching bonds under a model of springs, with six H atoms on chosen sorts of site. The learned potential PET-MAD relaxed the lowest, and r²SCAN chose among eight for a low energy, a clean gap, a small field in the channel and a usual density. The cell was aged until 47 anneals and pushes with PET-MAD proposed nothing that r²SCAN put 0.01 eV lower. r²SCAN then relaxed its atoms and its period. A real interface has many local structures, and this is only one.", "method": "Plane-wave PAW DFT in our DFT code, with waves that fade out about a cutoff of 510 eV and end at 561, the one k-point (¼, ¼, ¼) and 0.01 eV of Gaussian smearing. The meta-GGA r²SCAN and the screened hybrid HSE06 each relaxed all the atoms, at a fixed lattice. The learned potential PET-MAD, which knows no charge, relaxed 11 starts of the bare defect and 40 with the passivant, and proposed their forms. Rough neutral single points, and then the relaxed states' orbitals, suggested which charges could be stable with the Fermi level between about -1.6 and 1.6 eV on HSE06's scale below. No charge past ±4 was tried, nor past ±2 in a cell that differs from the clean one only by an O atom or an added H. r²SCAN relaxed the likeliest forms, and any that were built by rule, with the charge +1, 0 or −1 when bare and 0 with the passivant. In each charge that the passivated one held, it also relaxed any new form among the lowest two that another learned potential found from those forms and 32 or more distortions. For the passivated defect that search had two rounds, whose starts and forms are counted together, repeats included. The second had more and other distortions, and handed up to twice as many forms to r²SCAN. HSE06 relaxed the lowest of them, and further starts. Each charge's lowest state was then solved again with a free spin and a search for lower electronic states. A charge counts only if it stays at the defect, and its periodic images are removed by this study's own solution of Komsa and Pasquarello's model for layered dielectrics. The single points are only of the charges that HSE06 holds. So small a cell can't show a shallow level. A layer's band edges are calculated apart, in the same functional on a k-mesh, and lined up by the potential at its inner atoms. They are the bulk material's, and lack a thin layer's confinement, though a monolayer's are those of the lone sheet. A crystal's have r²SCAN's shift from spin–orbit coupling, which nothing else has, and a glass's lie in the tails of its bands. No energy has vibrations or temperature.", "known_errors": "Against 10 measured activation energies of H₂'s reaction with dangling bonds and of the H's loss, with zero-point terms, HSE06 was 0.35 eV off on average (16% of their size). That missed our marks, but beat predicting no change between like cases. The others' mean misses were: HISS 0.36 eV (17%), r²SCAN 0.39 eV (18%). At the Si and Ge of a channel, its barriers counted from H₂ in the gas were on average 0.33 eV too low (21%), and its energies to free an H atom 0.48 eV too high (18%). Some of the measured barriers count from H₂ dissolved in the oxide, which could move that first error by 0.1 eV (6%) either way. Those are all in Si, SiGe, SiC or SiO₂, and no other material's, passivant's or step's energy was checked. r²SCAN's anharmonic X–H stretches were on average 2.6% from 12 measured ones, some of them on free surfaces. That failed our check, as it did no better between like cases than predicting no change. Against 10 measured levels of dangling bonds at Si and SiC under SiO₂, HSE06 was 0.58 eV off on average (28% of the gap). That failed our check, as it did no better between like cases than predicting no change. On Si its +1/0 levels were on average 0.31 eV too low (28%), and its 0/−1 levels 0.13 eV too high (12%). On SiC those of a C adatom over a second-layer C, which may not be the measured centre, were 2.01 eV too high (62%). Against 46 measured levels of main-group defects in bulk crystals, placed in the middle of such stacks' channels, HSE06 gave a value for 43, and was 0.13 eV off on average (7% of the gap). That missed our marks, but beat predicting no change between like cases. Against 24 measured levels of transition metals placed likewise, HSE06 was 0.18 eV off on average (13% of the gap). That passed our check. Against 9 measured levels in insulators, which are less surely assigned, HSE06 gave a value for 7, and was 0.54 eV off on average (8% of the insulator's calculated gap), mostly too low. That missed our marks, but beat predicting no change between like cases. Against 36 measured valence offsets at insulators, HSE06 was 0.73 eV off on average (36% of their size), mostly too low. That missed our marks, but beat predicting no change between like cases. HSE06's isotropic hyperfine couplings were a median of 22% from 9 measured ones. That missed our marks, but beat predicting no change between like cases. This stack's HSE06 barrier for holes from Ge into amorphous GeO₂, as a mean over its interfaces, is 0.64 eV (16%) under the median of 3 laboratories' measurements, which span 0.9 eV. A 4×4 k-mesh moved r²SCAN's formation energies of seven defects by up to 0.03 eV (about 1%) in a stack on Si that is 12 Å wide, and a Si vacancy's by 0.18 eV (about 5%) in one of 11 Å. The search for forms had one round unless the method says two, and it can miss a lower one, above all in a glass. After one round, a harder search put some charge over 0.1 eV lower in r²SCAN in 18 of 70 random defects, by 0.55 eV on average (19% of those formation energies) and up to 1.3. After two, a third round did so in 8 of 50 others, by 0.47 eV on average (23% of those formation energies) and up to 1.0. A state with fewer than two unpaired electrons had our DFT code's light search for lower electronic states, and its standard one lowered none of 180 such states. In 139 defects, VASP's r²SCAN levels on the same structures differed by 0.02 eV on average (0.8% of the first layer's HSE06 gap). In 73 cases drawn at random, a wider search from another seed found a passivated form over 0.1 eV lower in r²SCAN for 21, by up to 3.44 eV (74% of its binding energy). In 69 cases, VASP's r²SCAN binding energy on the same structures differed by 0.03 eV on average (0.5%).", "notes": ["The stack was built round an H atom at this site, so a larger passivant may have less room than one that was there as the insulator grew.", "In each charge the search preferred forms in which the passivant stays as a cap on that atom. One with other bonds can be lower.", "Bare: At a level outside the gap of Ge, one of the two charges would in time give its carrier to those bands. It stays at the defect here, since this thin cell's gap is wider or its own atoms hold it.", "With the passivant: No other charge was run, as no form had an orbital at the defect that could take one in that range. This cell can't show a shallow level."], "conventions": "Edges, levels and orbitals count from each functional's own valence edge of Ge, where that layer comes nearest to the bare defect. A built-in field makes that edge vary with depth, which moves any energy that changes the charge. A binding energy is what it takes to remove the passivant, and a reaction energy is negative where passivation gives energy off. An energy at an edge or at mid-gap has the Fermi level there in Ge, and each defect in its lowest held charge. Atoms keep their numbers in the clean stack, added ones follow those, and z runs across the layers. Each near atom is at its periodic image nearest the defect, so a bond may cross the cell's edge. An IAO charge is an atom's charge in our DFT code's intrinsic atomic orbitals.", "band_edges_eV": {"HSE06": {"Ge": {"valence": 0.0, "conduction": 0.67}, "amorphous GeO₂": {"valence": -3.55, "conduction": 1.64}}, "HISS": {"Ge": {"valence": 0.0, "conduction": 0.93}, "amorphous GeO₂": {"valence": -4.05, "conduction": 2.23}}, "TASK": {"Ge": {"valence": 0.0, "conduction": 0.73}, "amorphous GeO₂": {"valence": -3.13, "conduction": 2.1}}, "r²SCAN": {"Ge": {"valence": 0.0, "conduction": 0.26}, "amorphous GeO₂": {"valence": -2.88, "conduction": 1.06}}, "G₀W₀ from HSE06, in the bulk crystal, on HSE06's scale, with no like correction to the defect's levels": {"known_error": "G₀W₀'s edges aren't shown to be better than the hybrids'.", "Ge": {"valence": -0.51, "conduction": 0.27}}}, "binding_energy_eV": {"against a free Cl atom": {"with both in charge 0": {"HSE06": 2.63, "HISS": 2.72, "r²SCAN": 2.84}, "at the valence edge": {"HSE06": 2.63, "HISS": 2.65, "r²SCAN": 2.84}, "at mid-gap": {"HSE06": 2.55, "HISS": 2.72, "r²SCAN": 2.75}, "at the conduction edge": {"HSE06": 2.22, "HISS": 2.31, "r²SCAN": 2.62}}}, "reaction_energy_at_mid-gap_eV": {"exchanging atoms with Cl₂ molecules": {"HSE06": -1.25, "HISS": -1.52, "r²SCAN": -1.46}, "from HCl, giving off 1/2 H₂": {"HSE06": -0.27, "HISS": -0.5, "r²SCAN": -0.49}}, "effect on the gap of Ge": {"bare, it has a deep level in the gap; with the passivant, it is neutral across the gap": ["HSE06", "HISS", "r²SCAN"]}, "lowest_held_charges_as_the_Fermi_level_rises_through_that_gap": {"bare": {"HSE06": ["0", "−1"], "HISS": ["+1", "0", "−1"], "TASK": ["0", "−1"], "r²SCAN": ["0", "−1"]}, "passivated": {"HSE06": ["0"], "HISS": ["0"], "r²SCAN": ["0"]}}, "charge_transition_levels_eV": {"bare": {"+1/0": {"HSE06": -0.04, "HISS": 0.07, "TASK": -0.28, "r²SCAN": -0.25}, "0/−1": {"HSE06": 0.25, "HISS": 0.52, "TASK": 0.22, "r²SCAN": 0.05}}, "passivated": "No deep level was found."}, "agreement_of_the_functionals": {"spread_of_the_binding_energy_at_mid-gap": "0.20 eV, or 8% of HSE06's binding energy", "all_give_the_reaction_with_the_elements_one_sign": true, "all_give_one_effect_on_the_gap": true}, "bare_at_mid-gap_in_HSE06": [{"charge": "−1", "net_spin_moment_mu_B": 0, "atoms": [{"atom": "Ge91", "bonds_angstrom": {"O165": 1.805, "Ge81": 2.592, "Ge88": 2.62}, "bond_angles_degrees": [89.6, 89.9, 95.8], "iao_charge": 0.42, "iao_charge_in_the_clean_stack": 0.62}], "largest_move_of_a_host_atom_angstrom": {"within 5 Å": 0.58, "beyond": 0.07}, "localised_orbitals": [{"eV": -0.16, "spin": "both", "filling": 1.0, "share_on_the_near_atoms": 0.59, "largest_shares": {"Ge91": 0.23, "Ge88": 0.09, "Ge81": 0.09, "O165": 0.05}}], "included_correction_for_periodic_images_eV": 0.02}], "passivated_in_HSE06": [{"charge": "0", "net_spin_moment_mu_B": 0, "atoms": [{"atom": "Cl194", "bonds_angstrom": {"Ge91": 2.145}, "iao_charge": -0.22}, {"atom": "Ge91", "bonds_angstrom": {"O165": 1.752, "Cl194": 2.145, "Ge81": 2.422, "Ge88": 2.451}, "bond_angles_degrees": [99.3, 99.8, 100.0, 113.6, 115.3, 128.1], "iao_charge": 0.74, "iao_charge_in_the_clean_stack": 0.62}], "new_bonds_angstrom": {"Ge91–Cl194": 2.15}, "largest_move_of_a_host_atom_angstrom": {"within 5 Å": 0.52, "beyond": 0.31}, "included_correction_for_periodic_images_eV": 0.0, "near_atoms_angstrom": {"Cl194": [0.5, 0.04, 0.95], "Ge91": [-0.5, -0.04, -0.95], "O165": [-1.87, -1.05, -0.52], "Ge81": [1.19, -1.21, -2.23], "O156": [-1.08, 2.52, 1.56], "Ge88": [-1.66, 1.77, -2.13], "O145": [1.76, 2.52, 0.99], "O187": [-2.0, -1.4, 2.47], "O158": [2.06, -2.8, 0.8], "Ge126": [0.53, 2.92, 2.17], "Ge90": [2.85, -2.24, -0.68], "O148": [0.85, -1.65, 3.25], "Ge94": [-2.92, -2.39, -0.93], "Ge117": [-0.8, -1.41, 3.73], "Ge115": [2.22, -2.37, 2.49], "Ge73": [-0.25, -2.6, -3.64], "O147": [0.77, 2.32, 3.79], "O144": [3.51, -1.21, 2.61], "Ge80": [-3.14, 0.33, -3.51]}}], "run_times": ["r²SCAN relaxation in our DFT code, 9 runs (192 to 193 atoms): 119 to 332 s each on 16 vCPUs (AMD EPYC).", "search of the defect's forms with the learned potential PET-MAD, 3 runs (192 to 193 atoms): 136 to 186 s each on 16 vCPUs (AMD EPYC).", "r²SCAN single point with a search for lower states in our DFT code, 4 runs (192 to 193 atoms): 159 to 287 s each on 16 vCPUs (AMD EPYC).", "r²SCAN rough single points on the proposed forms in our DFT code, 2 runs (192 to 193 atoms): 93 to 134 s each on 16 vCPUs (AMD EPYC).", "HSE06 relaxation in our DFT code (193 atoms): 317 s on 32 vCPUs (AMD EPYC).", "HSE06 single point with a search for lower states in our DFT code, 4 runs (192 to 193 atoms): 43 to 56 s each on one H200.", "HSE06 relaxation in our DFT code, 3 runs (192 atoms): 20 to 33 s each on one H200.", "HISS single point with a search for lower states in our DFT code, 4 runs (192 to 193 atoms): 60 to 87 s each on one H200.", "TASK single point with a search for lower states in our DFT code, 4 runs (192 to 193 atoms): 150 to 266 s each on 16 vCPUs (AMD EPYC).", "r²SCAN relaxation in our DFT code, 4 runs (193 atoms): 12 to 14 s each on one H100.", "relaxations with a learned potential, and not DFT, 2 runs (193 atoms): 3 to 10 s each on one shared H100.", "r²SCAN single point with a search for lower states in our DFT code (193 atoms): 13 s on one H100.", "HSE06 relaxation in our DFT code (193 atoms): 17 s on one H100.", "HSE06 single point with a search for lower states in our DFT code (193 atoms): 44 s on one H100.", "HISS single point with a search for lower states in our DFT code (193 atoms): 58 s on one H100."]}